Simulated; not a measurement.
{"formula": "ZrFe2P2", "space_group": "P-3m1", "property": "electric field gradients and quadrupole couplings", "method": {"name": "r²SCAN", "program": "dft", "known_error": "In our tests on 74 crystals, none a known magnet or with a U, 83 quadrupole couplings lay typically 10% from the measured ones, but small ones can be far off, and in four salts with nearly degenerate d orbitals Fe's Mössbauer splittings were mostly 1.6 to 3 times too large."}, "notes": ["The gradients are for atoms at rest. Vzz is the tensor's principal value of largest size. A coupling is the size of eQVzz/h, for the isotope's tabulated quadrupole moment Q (Stone, IAEA, INDC(NDS)-0833, 2021).", "The gradients are those of the magnetic state, whose order, uneven filling of the orbitals or slight distortion can give a site a gradient or an asymmetry that the structure's symmetry forbids. Where it makes a site's atoms differ, the largest is given. An NQR line leaves out the hyperfine field of that order, which would split it.", "The remaining notes are on the crystal's structure and ground state.", "r²SCAN puts the magnetic metals Cr, Fe and Co too low in energy beside many of their compounds, so one that has been made can seem unstable, most of all where that element is among its competing phases.", "r²SCAN can give a metal moments that are too large, or that the real one lacks, and can choose the wrong order."], "caution": "Some of these results are doubtful; see the notes after them.", "structure": {"cell": {"a": 3.761, "c": 6.033}, "sites": [["Zr", "1a", 0, 0, 0], ["Fe", "2d", "1/3", "2/3", 0.3551], ["P", "2d", "1/3", "2/3", 0.7324]], "relaxed_in": "r²SCAN", "starting_structure": "a guess, made by putting other elements into a known structure and scaling its cell"}, "values": {"sites": {"Zr": {"Vzz_1e21_V_per_m2": -1.05, "asymmetry": 0.85, "Vzz_axis": "at 39° to its shortest bond (to P)", "isotope": "91Zr", "quadrupole_coupling_size_MHz": 4.49, "highest_NQR_line_MHz": 1.22}, "Fe": {"Vzz_1e21_V_per_m2": 0.99, "asymmetry": 0.56}, "P": {"Vzz_1e21_V_per_m2": 1.4, "asymmetry": 0.28}}}, "ground_state": {"method": "r²SCAN", "program": "dft", "energy_above_hull_meV_per_atom": 55, "magnetic_order": "antiferromagnetic"}, "notes_on_the_results": {"notes": ["At Fe and P, a coarser mesh of k-points may change the gradient by up to a quarter, or by 0.04 × 10²¹ V/m² where it is small.", "Where the asymmetry is near 1, Vzz's sign and axis say little.", "The remaining notes are on the crystal's structure and ground state.", "Another structure of this formula, one from OQMD in space group I4/mmm, lies 9 meV per atom below the crystal.", "In its magnetic order, a distortion strains the crystal by up to 0.4%, which is averaged out in the structure that is given."]}, "run_times": {"this_property": ["r²SCAN single point with electric field gradients, 2 runs (10 atoms, spin-polarised): 64 s (1,296 k-points) and 2.3 min (3,024 k-points) on 16 vCPUs (AMD EPYC)."]}}